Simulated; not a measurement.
{"formula": "CrNbVO6", "space_group": "P4_2nm", "property": "magnetic ordering temperature, exchange couplings and magnons", "method": {"name": "r²SCAN+U (U = 1 eV on Cr and 1 eV on V) fit to collinear orders' energies, with a classical Monte Carlo", "program": "The DFT code and UppASD 6.0.2", "known_error": "On oxides and fluorides with a U it was mostly too low, and came within a quarter of the measured ordering temperature for 7 of 9 in our first test but only 1 of 11 in a second, where it gave 0.1 to 2 times the measured one, and it was far too high for a ferromagnetic iodide."}, "notes": ["The couplings are from the energies of collinear orders, with the relaxed crystal held. 21 runs were made, in cells of up to 36 atoms. The k-meshes have 60 to 100 points.", "The magnons are from linear spin-wave theory without anisotropy.", "The Curie–Weiss temperature is much rougher than an ordering temperature, and can have the wrong sign where couplings compete.", "A coupling's neighbours are the number of such pairs that an atom of its first site has, on average.", "With a U the couplings and magnons may still be too strong. Classical spins order too low, which can hide that in the temperature.", "The remaining notes are on the crystal's structure and ground state.", "In our tests on oxides, the gap in r²SCAN with a U missed measured ones by 0.5 eV on average, and was about as often too wide as too narrow.", "r²SCAN+U can choose the wrong magnetic order, or give one to a crystal that really has none."], "values": {"curie_temperature_K": 111, "mean_field_temperature_K": 167, "curie_weiss_temperature_K": 94, "model_keeps_the_order": true, "magnon_bandwidth_meV": 121, "spin_wave_stiffness_meV_Å2": 77, "exchange_stiffness_pJ_per_m": 1.3, "mean_spins_with_what_they_induce_μB": {"Cr": 3.0, "V": 1.0}, "chief_couplings": [{"pair": "Cr–V", "distance_Å": 2.98, "neighbours": 1, "J_meV": 12.3}, {"pair": "Cr–V", "distance_Å": 3.58, "neighbours": 2, "J_meV": 8.8}, {"pair": "Cr–V", "distance_Å": 3.58, "neighbours": 2, "J_meV": 6.6}, {"pair": "Cr–V", "distance_Å": 5.47, "neighbours": 4, "J_meV": 0.6}, {"pair": "Cr–V", "distance_Å": 6.01, "neighbours": 1, "J_meV": -0.7}, {"pair": "Cr–V", "distance_Å": 7.13, "neighbours": 2, "J_meV": 0.25}, {"pair": "Cr–Cr", "distance_Å": 4.58, "neighbours": 4, "J_meV": 0.6}, {"pair": "Cr–Cr", "distance_Å": 5.54, "neighbours": 4, "J_meV": -0.5}, {"pair": "Cr–Cr", "distance_Å": 5.54, "neighbours": 4, "J_meV": -0.1}, {"pair": "Cr–Cr", "distance_Å": 6.48, "neighbours": 2, "J_meV": -1.4}, {"pair": "V–V", "distance_Å": 4.58, "neighbours": 4, "J_meV": 0.05}, {"pair": "V–V", "distance_Å": 5.54, "neighbours": 4, "J_meV": 0.14}, {"pair": "V–V", "distance_Å": 5.54, "neighbours": 4, "J_meV": 0.02}, {"pair": "V–V", "distance_Å": 6.48, "neighbours": 2, "J_meV": -1.2}]}, "structure": {"cell": {"a": 4.583, "c": 8.994}, "sites": [["Cr", "2a", 0, 0, 0], ["Nb", "2a", 0, 0, 0.3363], ["V", "2a", 0, 0, 0.6684], ["O", "4c", 0.1927, 0.1927, 0.8305], ["O", "4c", 0.1971, 0.1971, 0.4987], ["O", "4c", 0.2053, 0.2053, 0.1662]], "relaxed_in": "r²SCAN+U (U = 1 eV on Cr and 1 eV on V)", "starting_structure": "a calculated one from the Alexandria database"}, "ground_state": {"method": "r²SCAN+U", "program": "dft", "energy_above_hull_meV_per_atom": 9, "magnetic_order": "ferromagnetic"}, "notes_on_the_results": {"notes": ["They are fitted to E = −Σ J e·e over pairs of unit vectors, so a positive J favours parallel spins. There are 14 couplings, out to 7.1 Å, which take in those of longer bonds. The fit has no separate term for 2 bonds within that reach. The fit misses the energies by 0.02 meV per spin, where those energies span 45 meV per spin.", "All of one atom's couplings add up to: Cr +42.3, V +43.7 meV.", "In the model this order is stable against every small turn, so no spiral, canting or other order lies lower.", "With the same couplings, quantum spins that all had one S would have mean-field and Curie–Weiss temperatures (S + 1)/S times as large as these classical ones. But the model's moments differ in size, and if the real spins do too, no such factor holds."]}, "run_times": {"this_property": ["r²SCAN+U single point, 5 runs (18 atoms, 100 k-points, spin-polarised): 24 to 46 s each on 4 vCPUs (AMD EPYC), summing to 2.9 min.", "r²SCAN+U single point, 16 runs (36 atoms, spin-polarised): from 21 s (75 k-points) to 61 s (60 k-points) on 16 vCPUs (AMD EPYC), summing to 9.9 min.", "UppASD, classical Heisenberg Monte Carlo temperature scan with the model's ground state and spin waves (4 spins and 52 couplings per cell, supercells of some thousands of spins): 14 s on 16 vCPUs (Intel Xeon).", "Together these used 2.9 vCPU-hours."]}}